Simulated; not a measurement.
{"film": "CoSi2", "face": "CoSi₂(110)", "precursor": "CoCl2", "co_reactants": ["SiH2Cl2"], "about": "A calculated cycle of thermal atomic layer deposition (ALD), in growth on one face of the film itself, so it says nothing of nucleation on another material. Its values are calculated, and use a measurement only where they say so. The precursor and the process may never have been tried, and volatility wasn't calculated. * marks an adsorbed species, (g) a gas and (s) a solid. Formulas show which atoms are joined, and no multiple bonds.", "caveat": "In rev-vdW-DF2's tests of this slab with Cl, CO and an adatom, a finer k-mesh than the energies' moved an energy of adsorption by up to 0.03 eV (1.8%), a wider cell (where the site was the same) by 0.02 eV (1.3%), and more held layers by 0.03 eV (1.8%), where the percentages are of those energies' mean size.", "series": ["Thermal ALD on CoSi₂(110) with SiH2Cl2, in which the metal's precursor changes", "Thermal ALD on CoSi₂(110) from CoCl2, in which the co-reactant changes", "Thermal ALD from CoCl2 and SiH2Cl2, in which the film or its face changes"], "conditions": "CoCl2 at 10 Pa for 2 s, then SiH2Cl2 at 100 Pa for 10 s, each followed by 5 s in vacuum. Single CoCl2 units are in equilibrium with larger molecules, which are taken to land as such units with no barrier.", "method": {"slab": "The slab was cut from the crystal at rev-vdW-DF2's lattice (a = 5.349 Å), and is 7.6 Å thick, with its lowest 60% of atoms held and Co and Si outermost. In rev-vdW-DF2 its surface energy is 16% above that of the lowest face that was tried, (111), at chemical potentials midway between those of the film's equilibria with its two neighbouring solids.", "dft": "Plane-wave PAW DFT in our DFT code. Each adsorbed fragment and each step was calculated alone on a slab about 11 to 14 Å wide. Learned potentials proposed poses and paths, and rev-vdW-DF2 gave the structures and the adsorbates' harmonic vibrations. r²SCAN+rVV10, optB88-vdW and RPBE are single points on those. optB88-vdW is close kin to rev-vdW-DF2, so their agreement shows little. RPBE has no dispersion, and can leave a molecule unbound on those structures, which acts as a false barrier to its landing, so its kinetics means little for bulky precursors.", "network": "The steps were listed by rule: the loss of each ligand, the scissions of small fragments, chosen transfers of H and of ligands, and the ways to volatile products. A step outside that list may be faster. A metal complex or silane that any of our cycles doses is taken only in the pose in which it lands, even where a step makes it on the face. Some have a form that is lower by 0.2 to about 2 eV, so such a step can be far too slow.", "rates": "Harmonic transition-state theory, on the adsorbates' own modes less a saddle's lowest, with those under 50 cm⁻¹ raised to that, and ideal gases with their full entropy. There's no tunnelling, and equivalent paths count once. Diffusion and a molecule's landing in its adsorbed state are assumed to have no barrier. An atom joins or leaves a solid, with no barrier, as a bare adatom. On a flat face a lone one usually lies well above the solid, so the last ligand may leave more easily at a real step or island. A metal atom can also do so with one of the face's O, as at a kink, and in a further run with one halogen. Either can give etching, which may or may not be real. Where DFT's layers of a compound film's own elements, or of Al or Zn, gather into islands, atoms also pass straight between those and the solids, which can speed etching as well as growth, though a step's values are a lone adatom's. Other atoms first have to leave theirs.", "simulation": "Our own mean-field rate equations, with 15 sites a nm² and nothing fitted to measurements, ran from the clean face for up to 100 cycles. Residues can go on building up for thousands, so even a growth that isn't marked as still changing may later fall, or stop. By-products never return, one with a metal, Si or B but no C or H leaves no faster than its vapour pressure in that functional allows (where it isn't also a reactant, and the calculated solids and 100 Pa of O2 can make it up; RPBE's is often many powers of ten above the others', and can give false etching), and the face keeps its structure. In a cycle, residues stay on top and block the face, and a solid that their chemical potentials favour is only noted. The precursor was also run by itself, on the steps that all its cycles on this face share, and once more with its metal's carbides, nitrides, oxides and phosphides free to grow and one atomic layer of the film within reach. Any carbon of its own can also become graphite, with no barrier, in a third such run, and in no other. In those three its own O, and its N except on a nitride, are crowded as its other fragments are. No other solid has a surface of its own, so the model can miss the growth of an oxide that ends a real window. The cycles ended sooner only where they repeated exactly, or were very slow to integrate. Any others are marked as still changing if their deposit varied by over 5% plus 0.005 atoms a nm² in the last 30, unless they swing. A swing's mean can depend on the time steps. The metal and each calculated compound of the film's two elements can grow, with no barrier to nucleation or to mixing, though a bare metal atom reaches a compound only through its pure solid, and one atomic layer of the earlier film can react in each cycle, or in the whole of a reactant's run by itself. Many windows rest on that depth. Si or B that nothing takes up stays adsorbed, so its dose limits itself by assumption. Bare foreign adatoms that are under 1e-20 a site name no solid, unless the face also holds islands of them, or bare carbon chains.", "crowding": "A fragment's binding weakens as in DFT's layers of it, or of one with the same two or more atoms other than H, and steeply beyond the densest, which a small cell can make too sharp for a large ligand. Any other, and NH3, is raised by the layer's spreading pressure times its van der Waals footprint, and if it's volatile by at most its binding. Any attraction in DFT's layers is left out, unless single atoms gather into islands. A gas with a calculated vapour pressure counts as volatile above 1e-4 Pa, a sharp switch that can itself start or stop the growth. Only this cycle's own layers lend their curves, so another cycle on this face may crowd the same fragment differently. A molecule that may lie on top of the layer takes almost no room, so one that evaporates slowly can pile up past a layer. A metal complex's saddle is raised as its reactants are, and any other by the mean of its two sides. There are no hydrogen bonds between unlike species, so NH3 and H2O are hindered too much. In 5678 of our rev-vdW-DF2 calculations of a fragment or a saddle in a layer of another, made after this rule was chosen, the mean rise was 0.52 eV, and 0.80 eV by this rule, whose mean error was 0.50 eV (77% of the rises' mean size). 40% of those layers were of O, CO, Cl or F, and 75% on pure metals. A full layer can jam, since a step's products need their whole size in it, which can give a false lack of growth. Growth can be very sensitive to those sizes: making one residue 7% smaller cut one cycle's a hundredfold, and giving fragments that differ only in H their own sizes, in place of one, moved some onsets by over 200 K, in several functionals alike. The model also assumes that H crowds only H, that bare metal atoms crowd only each other, that a co-reactant's own O, N, halogen, Si, B, Al or Zn species crowd only each other (but for O beside a halide or oxide precursor), and that all the rest crowd each other. In DFT's layers those groups do crowd each other. The assumption stands in for a real layer's defects and for reactions on top of it, so the groups' amounts can add up to more than a real face holds. One further run has a single group."}, "checks_against_measurements": ["This model missed our pass mark against published processes (70% of each outcome right, and temperatures within 50 K, better than guessing their median and 75% in order). So did an earlier version, whose cases guided its changes. It ran at its own doses, on flat faces, and is fitted to no case, but wasn't built blind to any. Growth counted, self-limited or not, at any temperature that the paper tried, unless one foreign solid stayed favoured. The figures are rev-vdW-DF2's. Its new cases are too few for a pass. Of 6 processes that grew the metal, it grew it in 3, but all of those are just old cases with one more dose. In 6 that grew an oxide or a nitride, it grew no metal, but nothing else either. For 7 precursors, its temperatures of decomposition were a mean 219 K from the published ones (42% of the absolute temperature; +162 K with its sign), or 120 K (23%; +40 K) if their carbon can become graphite, against 85 K for guessing their median. Many of the published ones are only upper bounds, and one is disputed. On the old cases, which are no test of the changes, it grew the metal in 19 of the 24 that did (RPBE in 4, and rev-vdW-DF2 in 2 if every adsorbate crowds every other), and wrongly in 3 of the 11 that didn't. It was off by 78 K (16%; +58 K) in 18 lowest reported temperatures of growth, against 47 K for guessing, and by 267 K (50%; +255 K) in 8 of decomposition, or 126 K (24%; +37 K) with graphite, against 86 K. Temperatures outside 50 to 650 °C count as those ends, and without graphite 9 of the 15 precursors didn't decompose below 650 °C. Most of the processes that grew the metal burn the ligands of Ru, Rh or Ir, and none confirms the model's growth from a chloride, or of a silicide or an aluminide.", "The model also missed our pass mark on published processes for Co, Cu, Ni, Pt, W and four nitrides, with no silicide or aluminide among them. They were listed beforehand, but the model was then changed after runs on closely related cycles, and a few weren't calculated. In rev-vdW-DF2 it grew the metal in 13 of 15 that did (7 if every adsorbate crowds every other, and 4 in RPBE), though two of those were only a Cu precursor's own decomposition. The count stayed at 13 until more of nitrogen's steps were added, which made it 14, but that came after these results had been seen, so the gain is no test. It grew the metal in just 2 of 12 more that had been set aside as poorer tests. It grew a conducting nitride in 2 of 10 that did, and only from 450 °C. Of 28 that gave an oxide, another nitride or nothing, it wrongly grew the conductor in 11 (4 with that crowding), and nothing in 14. With O₂ or O₃ as the only co-reactant, all 12 processes of Co, Cu, Ni and W really gave oxides, but it gave the metal in 7. It was off by a mean 122 K (23% of the absolute temperature; +89 K with its sign) in 11 lowest reported temperatures of growth, most of all on the nitrides, against 79 K for guessing their median. In 11 temperatures of decomposition, many only bounds and none on Cu or Ni, it was off by 264 K (51%; +264 K), or 135 K (26%; +84 K) with graphite, against 66 K. Those figures count as 650 °C the 2 that didn't grow below that, and the 7 that didn't decompose (1 with graphite).", "Against the tabulated enthalpies of 26 whole reactions of 12 precursors (halides, carbonyls and RuO₄), for each molecule of precursor, the mean absolute error was 1.57 eV (47% of the mean size) in rev-vdW-DF2, 1.59 (47%) in r²SCAN+rVV10, 1.94 (57%) in optB88-vdW and 1.76 (52%) in RPBE. Every one was too far uphill in every method, so the methods' spread doesn't show this error. VASP repeated three of them in all but RPBE, and was a further 0.05 to 0.36 eV uphill (2% to 13% of the error). In rev-vdW-DF2, 93 differences between them of over 0.3 eV (5.1 on average) were 15% off, and 95% had the right sign. So rev-vdW-DF2 missed our pass mark (0.5 eV and 15%). For 3 that burn two precursors' ligands, the mean absolute error was 5.53 eV (8.9% of the mean size) in rev-vdW-DF2, 4.46 (7.1%) in r²SCAN+rVV10, 5.67 (9.1%) in optB88-vdW and 4.88 (7.8%) in RPBE. So rev-vdW-DF2 missed our pass mark (the same).", "Against 15 barriers of small molecules on Ru, Rh, Ir and NiAl, derived from measurements (three are those of functionals that match molecular beams, one of them RPBE), the mean absolute error was 0.41 eV (46% of the mean size) in rev-vdW-DF2, 0.50 (55%) in r²SCAN+rVV10, 0.35 (39%) in optB88-vdW and 0.16 (18%) in RPBE. On average rev-vdW-DF2 put the 7 from the gas 0.56 eV (77%) too low, the 5 splittings on the surface 0.29 eV (31%) too low and the 3 recombinations 0.28 eV (22%) too high. In rev-vdW-DF2, 29 differences between them of over 0.2 eV (0.87 on average) were 58% off, and 86% had the right sign. So rev-vdW-DF2 missed our pass mark (0.2 eV and 25%, with differences under 50% off and 85% right in sign). RPBE met it. Trends between faces are barely tested. No measured case had a halogen, a precursor or a large ligand, or was on Mo or a silicide.", "Against 9 binding energies of H, O and small molecules on Ru, Rh and Ir, derived from measurements, the mean absolute error was 0.33 eV (29% of the mean size) in rev-vdW-DF2, 0.49 (43%) in r²SCAN+rVV10, 0.33 (29%) in optB88-vdW and 0.29 (25%) in RPBE. In rev-vdW-DF2, all of them were too strong. RPBE's error is mostly that of NH₃ and two alkanes, which it binds too weakly or not at all. In rev-vdW-DF2, 7 differences between them of over 0.2 eV (0.61 on average) were 25% off, and 100% had the right sign. So rev-vdW-DF2 missed our pass mark (0.2 eV and 25%, with differences under 50% off and 85% right in sign). Trends between faces are barely tested. No measured case had a halogen, a precursor or a large ligand, or was on Mo or a compound."], "this_network": {"fragments": 23, "steps": {"with a saddle": 27, "with no saddle on their lowest proposed path": 1, "dropped, since a fragment of theirs falls apart by itself": 2}, "layers": 7}, "how_steps_are_given": "Each functional's list is the reaction energy and the barrier (electronic, in eV), and log10 of the rate constant per second at 200, 300 and 400 °C. All are for the bare face, and count from reactants that lie apart, so crowding changes them. A rate is the constant times each reactant's coverage, and a landing's is for one site at its dose's pressure. The bonds and the prefactor are rev-vdW-DF2's, and the prefactor goes with the electronic barrier at 300 °C. The lists of fastest steps rank only scissions, chosen transfers and desorption, and not additions or most other reverse steps, which may be faster.", "cycle": {"simulation": "rev-vdW-DF2's at 200 °C", "outcome": "self-limited growth; a dose converts or removes nearly all of the main solid within reach, so the amounts may depend on that assumed depth", "its last cycle's balance for each Co atom, to two figures, without traces but with side reactions, which an endless supply of gas can make huge": "0.39 [CoCl2]2(g) + 0.21 CoCl2(g) + 43 SiH2Cl2(g) → CoSi2(s) + 0.72 SiCl4(g) + 4.5 SiHCl3(g) + 36 SiCl2(g) + 41 H2(g) + 0.065 HCl(g)", "route": "One closed route along that cycle's net flows, for one unit of CoSi2. Others run beside it, so its net reaction needn't be the balance.", "net": {"reaction": "1/2 [CoCl2]2(g) + 22/3 SiH2Cl2(g) → CoSi2(s) + 2/3 SiCl4(g) + 14/3 SiHCl3(g) + 5 H2(g)", "electronic energy, and free energy at 200, 300 and 400 °C with each gas at 1 bar, in eV": {"rev-vdW-DF2": [-4.24, -5.03, -5.16, -5.3], "r²SCAN+rVV10": [-3.68, -4.47, -4.59, -4.73], "optB88-vdW": [-3.76, -4.55, -4.68, -4.81], "RPBE": [-3.04, -3.83, -3.95, -4.09]}, "agreement": "The functionals agree on the sign at 300 °C, where they differ by up to 1.21 eV, or 26% of its mean size.", "by_other_methods": {"about": "Enthalpy at 298 K, partly from measurement. The gases and the solid's free atoms are in each method, in Gaussians, with rev-vdW-DF2's vibrations. The atoms condense by their elements' measured enthalpies of sublimation (CRC Handbook, 2000), and a compound forms from its elements in rev-vdW-DF2. It has no spin–orbit coupling, whose lowering of a heavy atom would put deposition further downhill. No rate or simulation uses it. Against the tabulated enthalpies of 12 reductions of gaseous halides and oxides by H₂, the mean absolute error was 0.46 eV (20% of the mean size) in ωB97M-V, 0.55 (23%) in ωB97M(2) and 0.35 (15%) in CCSD(T). So ωB97M-V missed our pass mark (0.5 eV and 15%). On the 26 reactions by which the slabs' methods were checked, the mean absolute error was 0.72 eV (21% of the mean size) in ωB97M-V, 0.85 (25%) in ωB97M(2) and 0.32 (9.4%) in CCSD(T). On the 3 that burn ligands, the mean absolute error was 1.68 eV (2.7% of the mean size) in ωB97M-V, 1.68 (2.7%) in ωB97M(2) and 0.32 (2.1%) in CCSD(T) (on the 1 that gave a value). No scored case had Rh or Ir. The double hybrid ωB97M(2) can break down on Ni and Co complexes: it gives 4.0 eV for Ni(CO)4 → Ni + 4 CO, over twice CCSD(T)'s 1.9. No scored case had Co.", "enthalpy_at_25_°C_eV": {"ωB97M-V": -3.78, "ωB97M(2)": -3.69}}}, "doses": [{"dose": "CoCl2", "sum": "1/2 [CoCl2]2(g) + 2/3 SiCl* → Co(s) + 2/3 SiCl4(g)", "steps": [{"step": "[CoCl2]2(g) → 2 CoCl2*", "times": "1/2", "rev-vdW-DF2": [-5.48, 0.0, 3.7, 3.6, 3.3], "r²SCAN+rVV10": [-4.46, 0.0, 3.7, 3.5, 2.7], "optB88-vdW": [-5.31, 0.0, 3.7, 3.6, 3.1], "RPBE": [-3.5, 0.0, 3.1, 1.4, 0.1]}, {"step": "CoCl2* → CoCl* + Cl*", "rev-vdW-DF2": [-0.86, 0.24, 11.1, 11.6, 11.9], "r²SCAN+rVV10": [-1.0, 0.1, 12.6, 12.8, 12.9], "optB88-vdW": [-0.68, 0.35, 10.0, 10.6, 11.1], "RPBE": [-0.76, 0.34, 10.1, 10.7, 11.2], "bonds_at_the_saddle": "Co–Cl 2.44 Å", "log10_prefactor": 13.7}, {"step": "CoCl* → Co* + Cl*", "rev-vdW-DF2": [-0.51, 0.05, 11.8, 11.8, 11.9], "r²SCAN+rVV10": [-0.54, 0.11, 11.1, 11.3, 11.4], "optB88-vdW": [-0.54, 0.0, 12.3, 12.3, 12.3], "RPBE": [-0.55, 0.0, 12.5, 12.5, 12.4], "bonds_at_the_saddle": "Co–Cl 2.80 Å", "log10_prefactor": 12.3}, {"step": "SiCl* + Cl* → SiCl2*", "times": "2/3", "rev-vdW-DF2": [0.48, 0.82, 4.3, 5.8, 6.9], "r²SCAN+rVV10": [0.7, 1.01, 2.3, 4.2, 5.5], "optB88-vdW": [0.32, 0.79, 4.6, 6.1, 7.1], "RPBE": [0.48, 0.82, 4.3, 5.8, 6.9], "bonds_at_the_saddle": "Si–Cl 2.61 Å", "log10_prefactor": 13.1}, {"step": "SiCl2* + Cl* → SiCl3*", "times": "2/3", "rev-vdW-DF2": [0.01, 0.16, 10.7, 11.0, 11.2], "r²SCAN+rVV10": [0.1, 0.22, 10.1, 10.5, 10.8], "optB88-vdW": [0.0, 0.18, 10.6, 10.9, 11.1], "RPBE": [-0.01, 0.16, 10.8, 11.1, 11.3], "bonds_at_the_saddle": "Cl–Si 2.56 Å", "log10_prefactor": 12.5}, {"step": "SiCl3* + Cl* → SiCl4*", "times": "2/3", "rev-vdW-DF2": [0.99, 1.46, -3.2, -0.5, 1.4], "r²SCAN+rVV10": [1.09, 1.69, -5.7, -2.5, -0.3], "optB88-vdW": [0.89, 1.39, -2.5, 0.1, 1.9], "RPBE": [0.53, 1.34, -1.9, 0.6, 2.3], "bonds_at_the_saddle": "Si–Cl 2.06 Å", "log10_prefactor": 12.3}, {"step": "SiCl4* → SiCl4(g)", "times": "2/3", "rev-vdW-DF2": [0.42, 0.42, 11.8, 12.4, 12.7], "r²SCAN+rVV10": [0.51, 0.51, 10.9, 11.6, 12.1], "optB88-vdW": [0.53, 0.53, 10.6, 11.4, 11.9], "RPBE": [-0.26, 0.0, 13.0, 13.1, 13.1], "log10_prefactor": 16.1}, {"step": "Co* → Co(s)", "reaction_energy_eV": {"rev-vdW-DF2": 1.18, "r²SCAN+rVV10": 1.08, "optB88-vdW": 1.07, "RPBE": 1.26}}]}, {"dose": "SiH2Cl2", "sum": "Co(s) + 22/3 SiH2Cl2(g) → CoSi2(s) + 14/3 SiHCl3(g) + 5 H2(g) + 2/3 SiCl*", "steps": [{"step": "SiH2Cl2(g) → SiH2Cl2*", "times": "22/3", "rev-vdW-DF2": [0.0, 4.9, 4.9, 4.8], "r²SCAN+rVV10": [-0.48, 0.0, 4.9, 4.9, 4.8], "optB88-vdW": [-0.5, 0.0, 4.9, 4.9, 4.8], "RPBE": [0.17, 0.17, -0.5, 0.0, 0.5]}, {"step": "SiH2Cl2* → SiHCl2* + H*, with no saddle by assumption", "times": "22/3", "note": "Many starts of SiH2Cl2* fell apart as they relaxed on the learned potential PET-MAD, so the simulation lets it split and rejoin with no saddle, beside any path that has one. DFT didn't test that.", "reaction_energy_eV": {"rev-vdW-DF2": -0.88, "r²SCAN+rVV10": -1.17, "optB88-vdW": -0.73, "RPBE": -0.7}}, {"step": "SiHCl2* → SiCl2* + H*", "times": "22/3", "rev-vdW-DF2": [0.01, 0.06, 13.0, 13.0, 13.1], "r²SCAN+rVV10": [-0.03, 0.03, 13.0, 13.1, 13.1], "optB88-vdW": [0.02, 0.09, 12.7, 12.8, 12.9], "RPBE": [0.06, 0.09, 12.6, 12.8, 12.9], "bonds_at_the_saddle": "Si–H 2.21 Å", "log10_prefactor": 13.6}, {"step": "SiCl2* → SiCl* + Cl*", "times": "8/3", "rev-vdW-DF2": [-0.48, 0.34, 9.2, 9.9, 10.3], "r²SCAN+rVV10": [-0.7, 0.31, 9.6, 10.1, 10.5], "optB88-vdW": [-0.32, 0.47, 7.9, 8.7, 9.3], "RPBE": [-0.48, 0.35, 9.2, 9.8, 10.2], "bonds_at_the_saddle": "Si–Cl 2.61 Å", "log10_prefactor": 12.8}, {"step": "SiCl* → Cl* + Si*", "times": "2", "rev-vdW-DF2": [0.95, 2.8, 4.5, 5.8], "r²SCAN+rVV10": [0.47, 1.23, -0.3, 2.0, 3.6], "optB88-vdW": [0.31, 0.86, 3.8, 5.4, 6.5], "RPBE": [0.6, 1.21, 0.0, 2.2, 3.8], "bonds_at_the_saddle": "Si–Cl 2.77 Å", "log10_prefactor": 12.9}, {"step": "SiCl2* + Cl* → SiCl3*", "times": "14/3", "values": "as above"}, {"step": "SiCl3* + H* → SiHCl3*", "times": "14/3", "note": "Its lowest proposed path had no saddle. Any further barrier is the height of a pose on that path over the lowest one.", "rev-vdW-DF2": [0.87, 0.87, 3.7, 5.5, 6.8], "r²SCAN+rVV10": [1.07, 1.07, 1.6, 3.8, 5.3], "optB88-vdW": [0.74, 0.74, 5.1, 6.6, 7.7], "RPBE": [0.56, 0.56, 7.1, 8.3, 9.1], "log10_prefactor": 13.2}, {"step": "SiHCl3* → SiHCl3(g)", "times": "14/3", "rev-vdW-DF2": [12.1, 12.7, 13.1], "r²SCAN+rVV10": [0.48, 0.48, 11.6, 12.3, 12.8], "optB88-vdW": [0.53, 0.53, 11.1, 11.9, 12.4], "RPBE": [-0.24, 0.0, 13.0, 13.1, 13.1], "log10_prefactor": 16.5}, {"step": "1/2 Co(s) + Si* → 1/2 CoSi2(s)", "times": "2", "reaction_energy_eV": {"rev-vdW-DF2": -0.68, "r²SCAN+rVV10": -0.55, "optB88-vdW": -0.61, "RPBE": -0.56}}, {"step": "2 H* → H2*", "times": "5", "rev-vdW-DF2": [0.13, 0.34, 10.7, 11.4, 11.8], "r²SCAN+rVV10": [0.29, 0.49, 9.2, 10.1, 10.7], "optB88-vdW": [0.09, 0.34, 10.7, 11.4, 11.8], "RPBE": [0.07, 0.31, 11.1, 11.7, 12.1], "bonds_at_the_saddle": "H–H 1.38 Å", "log10_prefactor": 14.4}, {"step": "H2* → H2(g)", "times": "5", "rev-vdW-DF2": [0.39, 0.39, 11.3, 11.8, 12.2], "r²SCAN+rVV10": [0.52, 0.52, 9.9, 10.7, 11.2], "optB88-vdW": [0.36, 0.36, 11.6, 12.1, 12.4], "RPBE": [0.22, 0.22, 13.0, 13.1, 13.1], "log10_prefactor": 15.3}]}]}, "competing_reactions": {"fastest_steps_of_each_reactant_and_ligand": {"CoCl2*": [{"step": "CoCl2* → CoCl* + Cl*", "values": "as above"}, {"step": "CoCl2* + Si* → CoCl* + SiCl*", "note": "Its top is the highest of several saddles.", "rev-vdW-DF2": [-1.29, 0.44, 8.3, 9.1, 9.6], "r²SCAN+rVV10": [-1.47, 0.61, 6.4, 7.5, 8.3], "optB88-vdW": [-1.0, 0.42, 8.5, 9.2, 9.8], "RPBE": [-1.36, 0.44, 8.2, 9.0, 9.6], "bonds_at_the_saddle": "Co–Cl 2.17 Å, Cl–Si 2.92 Å", "log10_prefactor": 12.9}, {"step": "CoCl2* + SiH3* → CoCl* + SiH3Cl*", "note": "In DFT further bonds parted beyond its top.", "rev-vdW-DF2": [0.08, 1.06, 2.0, 3.9, 5.3], "r²SCAN+rVV10": [0.18, 0.87, 4.0, 5.6, 6.7], "optB88-vdW": [0.13, 1.04, 2.2, 4.1, 5.5], "RPBE": [0.0, 1.02, 2.4, 4.3, 5.6], "bonds_at_the_saddle": "Co–Cl 4.35 Å, Cl–Si 2.62 Å", "log10_prefactor": 13.3}, {"step": "CoCl2* → CoCl2(g)", "rev-vdW-DF2": [3.52, 3.52, -18.9, -12.5, -8.1], "r²SCAN+rVV10": [2.94, 2.94, -12.7, -7.4, -3.7], "optB88-vdW": [3.4, 3.4, -17.6, -11.5, -7.2], "RPBE": [2.27, 2.27, -5.7, -1.6, 1.2], "log10_prefactor": 18.4}], "SiH2Cl2*": [{"step": "SiH2Cl2* → SiHCl2* + H*", "rev-vdW-DF2": [-0.88, 0.0, 13.0, 12.9, 12.8], "r²SCAN+rVV10": [-1.17, 0.0, 13.0, 13.1, 13.1], "optB88-vdW": [-0.73, 0.0, 12.6, 12.6, 12.5], "RPBE": [-0.7, 0.01, 12.3, 12.2, 12.2], "bonds_at_the_saddle": "Si–H 1.56 Å", "log10_prefactor": 12.9}, {"step": "SiH2Cl2* → SiH2Cl2(g)", "rev-vdW-DF2": [12.0, 12.6, 13.0], "r²SCAN+rVV10": [0.48, 0.48, 11.5, 12.2, 12.6], "optB88-vdW": [0.5, 0.5, 11.2, 11.9, 12.4], "RPBE": [-0.17, 0.0, 13.0, 13.1, 13.1], "log10_prefactor": 16.4}, {"step": "SiH2Cl2* → SiH2Cl* + Cl*", "rev-vdW-DF2": [-0.94, 7.6, 8.4, 8.9], "r²SCAN+rVV10": [-1.22, 0.45, 7.4, 8.2, 8.8], "optB88-vdW": [-0.8, 0.48, 7.1, 7.9, 8.5], "RPBE": [-0.64, 0.73, 4.4, 5.7, 6.7], "bonds_at_the_saddle": "Cl–Si 2.20 Å", "log10_prefactor": 12.1}]}, "the_precursor_alone": {"about": "One dose and purge of the precursor on the clean face at 400 °C, in rev-vdW-DF2's simulation.", "gases_given_off_less_taken_up_per_nm2": {"CoCl2(g)": -14, "Cl2(g)": 14, "[CoCl2]2(g)": -11, "SiCl4(g)": 9.7, "SiCl2(g)": 0.32}, "left_on_each_nm2": {"Co*": 5.0, "CoCl*": 4.9, "Cl*": 0.1}, "doubt": "For its gases to leave at 400 °C, the model's crowding has to weaken their binding: Cl2's by at least 1.6 eV. On a real face they may stay, or react in another way.", "one_of_its_routes": "CoCl2(g) → Co(s) + Cl2(g)", "steps": [{"step": "CoCl2(g) → CoCl2*", "rev-vdW-DF2": [-3.52, 0.0, 1.3, 2.7, 3.5], "r²SCAN+rVV10": [-2.94, 0.0, 2.1, 3.2, 3.7], "optB88-vdW": [-3.4, 0.0, 1.7, 3.0, 3.6], "RPBE": [-2.27, 0.0, 3.7, 3.8, 3.8]}, {"step": "CoCl2* → CoCl* + Cl*", "values": "as above"}, {"step": "CoCl* → Co* + Cl*", "values": "as above"}, {"step": "2 Cl* → Cl2(g)", "note": "No minimum was found for Cl2*, whose pieces stand for it.", "rev-vdW-DF2": [3.93, 3.93, -25.5, -18.3, -13.3], "r²SCAN+rVV10": [4.42, 4.42, -30.7, -22.6, -17.0], "optB88-vdW": [3.95, 3.95, -25.8, -18.6, -13.5], "RPBE": [3.21, 3.21, -17.9, -12.1, -8.0], "log10_prefactor": 16.2}, {"step": "Co* → Co(s)", "values": "as above"}]}, "by_thermodynamics": {"about": "Each reactant's most favourable overall reaction by itself or with the film, whatever its rate, among the calculated solids and this network's gases, by rev-vdW-DF2's free energy at 300 °C.", "CoCl2": {"reaction": "3 CoSi2(s) + [CoCl2]2(g) → 5 CoSi(s) + SiCl4(g)", "electronic energy, and free energy at 200, 300 and 400 °C with each gas at 1 bar, in eV": {"rev-vdW-DF2": [-6.18, -5.7, -5.6, -5.5], "r²SCAN+rVV10": [-4.84, -4.35, -4.26, -4.16], "optB88-vdW": [-5.68, -5.19, -5.1, -5.0], "RPBE": [-5.32, -4.83, -4.74, -4.64]}, "agreement": "The functionals agree on the sign at 300 °C, where they differ by up to 1.34 eV, or 27% of its mean size."}, "SiH2Cl2": {"reaction": "SiH2Cl2(g) → 1/2 Si(s) + 1/2 SiCl4(g) + H2(g)", "electronic energy, and free energy at 200, 300 and 400 °C with each gas at 1 bar, in eV": {"rev-vdW-DF2": [-0.11, -0.29, -0.31, -0.35], "r²SCAN+rVV10": [-0.09, -0.27, -0.3, -0.33], "optB88-vdW": [-0.08, -0.26, -0.29, -0.32], "RPBE": [0.05, -0.13, -0.16, -0.19]}, "agreement": "The functionals agree on the sign at 300 °C, where they differ by up to 0.15 eV, or 57% of its mean size."}}, "decomposition_in_the_gas": {"method": "Single points in Gaussian bases in our DFT code, on PBE0-D3(BJ) structures, for the single steps that a search with the learned potential OrbMol-v2 found likeliest. Saddles have transition-state theory's rates, and bonds that break without one a ceiling, from rejoining at every collision. The rates are for 10 Pa of the vapour in 100 Pa of N2, and are forward ones alone, so less is lost where the products rejoin. Surfaces, chains and routes of several steps aren't counted, and can be far faster. Against 5 measured rates of silanes' and aluminium alkyls' eliminations at high pressure, the rates were off by a mean factor of 18.1 in ωB97M-V, 19.8 in PBE0-D3(BJ) and 86.0 in r²SCAN-D4. As free-energy barriers, in ωB97M-V, 8 differences between them of over 0.2 eV (0.68 on average) were 29% off, and 100% had the right sign. So ωB97M-V missed our pass mark (tenfold, with differences under 50% off and 85% right in sign). No transition metal's rate was checked, nor the slowing at low pressure. These rates aren't in the simulation.", "CoCl2": {"fastest_at_400_°C": "CoCl2 → CoCl + Cl", "doubts": ["The splitting of Co2Cl4 isn't counted as decomposition. In ωB97M-V, under 0.1% of the formula units in 10 Pa are single CoCl2 at 100 °C, and 99.2% at 400 °C. The total lacks their reactions with each other, and the oligomers' own channels."], "log10 of a ceiling on the calculated channels' forward rate per second at 200, 300 and 400 °C": {"ωB97M-V": [-34.8, -26.1, -20.5], "PBE0-D3(BJ)": [-35.9, -26.8, -21.1], "r²SCAN-D4": [-36.8, -27.6, -21.7], "ωB97M(2)": [-34.3, -25.6, -20.1], "CCSD(T)": [-36.7, -27.6, -21.9]}}, "SiH2Cl2": {"fastest_at_400_°C": "SiH2Cl2 → SiHCl + HCl", "log10 of the calculated channels' forward rate per second at 200, 300 and 400 °C": {"ωB97M-V": [-18.9, -13.3, -9.4], "PBE0-D3(BJ)": [-17.4, -12.1, -8.4], "r²SCAN-D4": [-18.2, -12.7, -8.9], "ωB97M(2)": [-19.7, -14.0, -10.0], "CCSD(T)": [-19.3, -13.6, -9.7]}}}}, "simulated_growth": {"about": "Simulated every 25 °C. Growth is the metal's atoms a nm² in the last cycle, and counts from 0.15. It's unlimited, as in chemical vapour deposition, if it's over 30 or if a dose of the precursor by itself still deposits over a quarter as much after 200 to 1,900 s of it, on the shared steps, which lack any traps or routes that this cycle's add. That deposit may then still be changing, by tenfold or more. What one reactant deposits otherwise is named at about that share, and etching is a net loss of the metal. Such rates assume an endless supply of gas. Self-limited growth needn't be saturated, since the cycle may clear the residues that stop a reactant by itself. A window is where growth is self-limited, the metal's share of the deposit is within 9 at.% of the film's, the precursor doesn't go on depositing with its residues, and no foreign solid is named. One is named only if it's favoured at the end of every dose (in unlimited growth, of the precursor's), among the elements and the incomplete set of compounds, nearly all binary, that were calculated. The face also has to hold over one atom a nm² of each of its foreign elements, even if only in whole ligands, so a solid may be favoured within a window too. Of several, the one that gains most for each of its atoms is named, though another may be more stable. All four functionals put every checked deposition from a halide, a carbonyl or RuO4 too far uphill, by about half of its enthalpy's mean size, so a lack of growth, or etching, may be false even where they agree.", "doubt": "For this halide the functionals may err downhill. rev-vdW-DF2's enthalpy of 1/2 [CoCl2]2(g) → Co(s) + Cl2(g) at 25 °C is 0.99 eV, 40% under ωB97M-V's 1.66 (which uses the metal's measured sublimation), and optB88-vdW's is near it. So their growth, above all by the precursor alone, may be false or begin too cold. Any metal from the precursor by itself grows at this compound face's rates, though it would soon cover the face, so such growth may be false. In rev-vdW-DF2 CoCl2's dose is over 10,000 times its vapour pressure at 50 to 225 °C, so it would probably just condense there. The model doesn't let it, so any growth there may be false. Growth counts as self-limited at 250 to 300 °C in rev-vdW-DF2, though it's unlimited at a lower temperature. Only thresholds tell the two apart, so it may still rise in step with the dose. In rev-vdW-DF2 at 100 to 400 °C a dose converts or removes nearly all of the main solid in the one layer within reach, so with a deeper reach it might go on. Near or below the simulated amounts of SiCl*, DFT's layers rebuild the face or react, so their saturation is unsure, and a real face may go on reacting. Whether rev-vdW-DF2 has a window rests on which adsorbates are assumed to crowd each other.", "rev-vdW-DF2": {"outcomes": {"50 to 75 °C": "self-limited growth, off the film's composition", "100 °C": "self-limited growth, off the film's composition; a dose converts or removes nearly all of the main solid within reach, so the amounts may depend on that assumed depth", "125 to 200 °C": "self-limited growth; a dose converts or removes nearly all of the main solid within reach, so the amounts may depend on that assumed depth", "225 °C": "unlimited growth, with solid CoCl2 favoured; a dose converts or removes nearly all of the main solid within reach, so the amounts may depend on that assumed depth", "250 to 300 °C": "self-limited growth; a dose converts or removes nearly all of the main solid within reach, so the amounts may depend on that assumed depth", "325 to 650 °C": "unlimited growth; a dose converts or removes nearly all of the main solid within reach, so the amounts may depend on that assumed depth"}, "°C": [100, 150, 200, 250, 300, 350, 400], "Co in a cycle": [12, 15, 25, 29, 29, 37, 59], "Si in a cycle": [15, 30, 51, 46, 43, 75, 120], "Co from the precursor alone": [0.0058, 0, 0.02, 0.19, 1.2, 5.0, 14]}, "r²SCAN+rVV10": {"outcomes": {"50 to 175 °C": "self-limited growth, off the film's composition", "200 to 300 °C": "self-limited growth; a dose converts or removes nearly all of the main solid within reach, so the amounts may depend on that assumed depth", "325 to 650 °C": "unlimited growth; a dose converts or removes nearly all of the main solid within reach, so the amounts may depend on that assumed depth"}, "°C": [100, 150, 200, 250, 300, 350, 400], "Co in a cycle": [15, 15, 15, 29, 30, 31, 33], "Si in a cycle": [0.01, 0.91, 30, 59, 59, 62, 66], "Co from the precursor alone": [0, 0.008, 0, 0, 0, 0, 0]}, "optB88-vdW": {"outcomes": {"50 °C": "self-limited growth, off the film's composition; a dose converts or removes nearly all of the main solid within reach, so the amounts may depend on that assumed depth", "75 to 150 °C": "self-limited growth; a dose converts or removes nearly all of the main solid within reach, so the amounts may depend on that assumed depth", "175 to 275 °C": "unlimited growth, with solid CoCl2 favoured; a dose converts or removes nearly all of the main solid within reach, so the amounts may depend on that assumed depth", "300 to 650 °C": "unlimited growth; a dose converts or removes nearly all of the main solid within reach, so the amounts may depend on that assumed depth"}, "°C": [100, 150, 200, 250, 300, 350, 400], "Co in a cycle": [16, 28, 32, 32, 35, 42, 46], "Si in a cycle": [33, 56, 64, 64, 70, 83, 93], "Co from the precursor alone": [0, 0, 0, 0.0095, 0.072, 0.36, 1.1]}, "RPBE": {"outcomes": {"50 °C": "no growth of CoSi2", "75 to 250 °C": "self-limited growth, off the film's composition", "275 to 650 °C": "self-limited growth, off the film's composition; a dose converts or removes nearly all of the main solid within reach, so the amounts may depend on that assumed depth"}, "°C": [100, 150, 200, 250, 300, 350, 400], "Co in a cycle": [0.62, 1.4, 0.57, 1.3, 3.6, 5.1, 7.1], "Si in a cycle": [0, 0, 0.16, 0.82, 3.6, 5.1, 7.1], "Co from the precursor alone": [0, 0, 0, 0.024, 0, 0, 0], "at_50_°C_where_the_cycles_give_no_growth": {"left_on_each_nm2": {"Co*": 5.0, "CoCl*": 5.0, "SiCl3*": 2.4, "SiCl*": 0.1}, "most_limiting_step": "SiH2Cl2(g) → SiH2Cl2*, in the dose and purge of SiH2Cl2. Its barrier on the bare face is 0.17 eV. Made ten times faster both ways, it raises the growth a few cycles later from 0.11 to 0.2, the most of 8 tried that pile up no residue. Over the last 20 of 200 more cycles the mean growth is 0.2 with that haste, and 0.11 without."}}, "rev-vdW-DF2, if every adsorbate crowds every other": {"50 to 125 °C": "no growth of CoSi2, with solid CoCl2 favoured", "150 to 225 °C": "no growth of CoSi2", "250 to 275 °C": "unlimited growth, off the film's composition, with solid CoCl2 favoured", "300 to 650 °C": "unlimited growth, off the film's composition"}, "rev-vdW-DF2, if a metal atom can join or leave the film with one halogen, as at a kink": {"50 to 75 °C": "self-limited growth, off the film's composition", "100 °C": "self-limited growth, off the film's composition; a dose converts or removes nearly all of the main solid within reach, so the amounts may depend on that assumed depth", "125 to 200 °C": "self-limited growth; a dose converts or removes nearly all of the main solid within reach, so the amounts may depend on that assumed depth", "225 °C": "unlimited growth, with solid CoCl2 favoured; a dose converts or removes nearly all of the main solid within reach, so the amounts may depend on that assumed depth", "250 to 300 °C": "self-limited growth; a dose converts or removes nearly all of the main solid within reach, so the amounts may depend on that assumed depth", "325 to 650 °C": "unlimited growth; a dose converts or removes nearly all of the main solid within reach, so the amounts may depend on that assumed depth"}}, "one_simulated_cycle": {"about": "Cycle 100 of rev-vdW-DF2's simulation at 200 °C, on each nm². Only the largest amounts are given.", "doses": [{"dose": "CoCl2", "gases_given_off_less_taken_up": {"SiCl4(g)": 15, "[CoCl2]2(g)": -10, "CoCl2(g)": -5.4, "SiCl2(g)": 0.17, "Cl2(g)": 0.02}, "left_after_its_purge": {"Co*": 5.0, "CoCl*": 4.5, "Cl*": 0.95}, "change_in_solids": {"Co(s)": 19, "CoSi2(s)": -5.0, "Co2Si(s)": 2.3}}, {"dose": "SiH2Cl2", "gases_given_off_less_taken_up": {"SiH2Cl2(g)": -1100, "H2(g)": 1000, "SiCl2(g)": 920, "SiHCl3(g)": 110, "SiCl4(g)": 3.3, "HCl(g)": 1.7}, "left_after_its_purge": {"SiCl*": 7.4, "Cl*": 7.4, "Co*": 3.1}, "change_in_solids": {"CoSi2(s)": 30, "Co(s)": -19, "Co2Si(s)": -2.3, "CoSi(s)": 0.11}}]}, "simulated_window_up_to_400_°C": {"rev-vdW-DF2": "125 to 200 and 250 to 300 °C", "r²SCAN+rVV10": "200 to 300 °C", "optB88-vdW": "75 to 150 °C", "RPBE": "none", "agreement": "The functionals disagree on whether there is one.", "rev-vdW-DF2, if every adsorbate crowds every other": "none", "rev-vdW-DF2, if a metal atom can join or leave the film with one halogen, as at a kink": "125 to 200 and 250 to 300 °C", "caveat": "Within rev-vdW-DF2's window, a long dose of the precursor by itself favours solid CoCl2. So it would condense at this pressure.", "solids_within_a_cycle": "At 200 °C rev-vdW-DF2 favours solid CoCl2 after CoCl2, by 0.10 eV an atom. The model keeps such atoms on top, for another dose to remove, so a real film may be less pure, or that solid.", "self-limited growth, without the window's other conditions": {"rev-vdW-DF2": "50 to 200 and 250 to 300 °C", "r²SCAN+rVV10": "50 to 300 °C", "optB88-vdW": "50 to 150 °C", "RPBE": "75 to 400 °C"}}}